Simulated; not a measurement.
{"formula": "Ti6AuIn", "space_group": "Pm-3", "property": "Mössbauer parameters", "of": {"nucleus": "197Au"}, "method": {"name": "r²SCAN", "program": "dft", "known_error": "Those of linear gold(I) were 11 to 38% too small, and those of square-planar gold(III) up to 1.9 mm/s off, most of all where the measured one is near zero. These runs use the DFT code's usual PAW data, as the ground state did."}, "notes": ["The hyperfine field rests on the calculated magnetic order, leaves out its orbital and dipolar parts, which can be as large, and isn't given as a value. It has hardly been tested at this nucleus, and may be several times off.", "Spin–orbit coupling is left out, which can move the gradients at and beside Au and In. In our tests it moved some heavy elements' by next to nothing, and Bi's in Bi₂Se₃ by over half.", "The gradients are those of the magnetic state, whose order, uneven filling of the orbitals or slight distortion can give a site a gradient or an asymmetry that the structure's symmetry forbids.", "The line was fitted to shifts from −1.47 to +2.45 mm/s, so one outside that range may be further off."], "caution": "The crystal's structure or ground state is in some doubt; see the notes after the results.", "values": {"sites": {"Au": {"isomer_shift_mm_per_s": null, "quadrupole_splitting_mm_per_s": 0.02, "contact_hyperfine_field_T": null}}}, "structure": {"cell": {"a": 5.16}, "sites": [["Ti", "6f", 0.2437, 0, 0.5], ["Au", "1a", 0, 0, 0], ["In", "1b", 0.5, 0.5, 0.5]], "relaxed_in": "r²SCAN", "starting_structure": "a calculated one from the Open Quantum Materials Database"}, "ground_state": {"method": "r²SCAN", "program": "dft", "energy_above_hull_meV_per_atom": 14, "magnetic_order": "antiferromagnetic"}, "notes_on_the_results": {"notes": ["The parameters are for atoms at rest. Velocities are for the γ ray of 77.3 keV. The splitting has the sign of eQVzz, for the ground level's tabulated quadrupole moment Q of +547 mb (Stone, IAEA, INDC(NDS)-0833, 2021).", "At Au the isomer shift comes out as +5.58 mm/s.", "At Au, a coarser mesh of k-points changes the quadrupole splitting by 0.01 mm/s.", "So its gradient, in 10²¹ V/m², isn't given as a value: Vzz = +0.137 along ⟨100⟩ and η = 0.58.", "At Au the calculation gives a contact hyperfine field of zero.", "By Löwdin's projections in the DFT code, Au's d orbitals hold 9.45 electrons, and dxy + dx²−y² − (dxz + dyz)/2 − dz² is 0.00, with z along the axis of Vzz. These counts move charge from anions to cations, so they compare only between sites with like neighbours, and to about 0.03 electron. A positive imbalance makes Vzz more positive, but uneven p orbitals, which aren't counted, often outweigh it.", "The isomer shift is against a source in Pt, from the density at the nucleus by a straight line that is fitted to the measured shifts of 12 sites. It misses those by nearly a fifth of their range, so the shift isn't given as a value.", "The structure's symmetry would allow no gradient at Au, but the magnetic order, or a distortion too slight to be shown, breaks that symmetry.", "The remaining notes are on the crystal's structure and ground state.", "DFT often gives a metal weak moments that the real one lacks, so this one's may not be real.", "In its magnetic order, a distortion strains the crystal by up to 0.3%, which is averaged out in the structure that is given."]}, "run_times": {"this_property": ["r²SCAN single point with electric field gradients (16 atoms, 700 k-points, spin-polarised): 1.9 min on 16 vCPUs (Intel Xeon).", "r²SCAN single point with electric field gradients on a coarser k-mesh as a check (16 atoms, 320 k-points, spin-polarised): 68 s on 16 vCPUs (Intel Xeon).", "r²SCAN single point (16 atoms, 432 k-points, spin-polarised): 73 s on 16 vCPUs (AMD EPYC).", "Together these used 69 vCPU-minutes."]}}